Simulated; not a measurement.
{"formula": "PuCm2O6", "space_group": "P-3m1", "property": "relaxed structure and formation energy", "method": {"name": "r²SCAN+U (U = 1 eV on Pu)", "program": "dft", "known_error": "On 18 oxides and halides of Np and Pu in our tests, each left out of the fit of its elements' energies, it missed measured formation enthalpies by 0.04 eV per atom on average, but, partly against estimated enthalpies, it put some halides 0.05 to 0.27 too low."}, "notes": ["DFT took every step of the relaxation. No distortion of lower symmetry was looked for, except any that an order of spins or orbitals brings, so the crystal may be unstable against one.", "The values with spin–orbit coupling rest on a further run, with no atom moved and the spins started along c. All the others leave it out.", "The hull is built from a list of measured and predicted phases of these elements, in the same method. Most of those were relaxed by a learned potential and then loosely by DFT, which in a few left the potential's cell as it was.", "The energies of the metals with a U, and of O₂, F₂ and Cl₂, each have a shift that is fitted to measured formation enthalpies.", "The density takes Pu's mass number as 244.", "The density takes Cm's mass number as 247.", "The states at the Fermi level are averaged over about 0.1 eV.", "A label such as O1 counts that element's sites, in the structure's order.", "Nearly all the compounds of Cm from which the hull is built are copies of like elements' compounds, so a missing competing phase is likelier than usual.", "The moments on plutonium are the spins alone, without the orbital moment, which opposes the spin and is usually as large or larger. The real moments on plutonium, and their order, may be quite different, or they may vanish.", "The formation energy isn't corrected for spin–orbit coupling.", "r²SCAN+U can choose the wrong magnetic order, or give one to a crystal that really has none."], "caution": "Some of these results are doubtful; see the notes after them.", "structure": {"cell": {"a": 3.875, "c": 9.159}, "sites": [["Pu", "1a", 0, 0, 0], ["Cm", "2d", "1/3", "2/3", 0.3325], ["O", "2c", 0, 0, 0.2307], ["O", "2d", "1/3", "2/3", 0.0701], ["O", "2d", "1/3", "2/3", 0.5889]], "relaxed_in": "r²SCAN+U (U = 1 eV on Pu)", "before_relaxation": {"source": "a guess, made by putting other elements into another crystal's structure, with its cell estimated from like compounds, by learned potentials and a fit to DFT's volumes", "space_group": "P-3m1", "cell": {"a": 3.817, "c": 9.349}, "sites": [["Pu", "1a", 0, 0, 0], ["Cm", "2d", "1/3", "2/3", 0.3326], ["O", "2c", 0, 0, 0.246], ["O", "2d", "1/3", "2/3", 0.079], ["O", "2d", "1/3", "2/3", 0.5837]]}}, "values": {"formation_energy_eV_per_atom": -3.318, "energy_above_hull_meV_per_atom": 0, "band_gap_eV": 0.0, "states_at_fermi_level_per_eV_per_atom": 0.3, "unenhanced_sommerfeld_coefficient_mJ_per_K2_per_mol_of_atoms": 0.7, "density_g_per_cm3": 11.63, "volume_Å3_per_atom": 13.23, "magnetic_order": "ferromagnetic", "kind_of_order_is_decided_in_this_method": false, "net_moment_μB_per_formula_unit": 16.0, "band_gap_with_spin_orbit_eV": 0.0, "states_at_fermi_level_with_spin_orbit_per_eV_per_atom": 0.36, "dimensions_of_bonding": 3, "is_polar": false, "nearest_neighbours_Å": {"Pu–O": 2.11, "Cm–O": 2.35}, "neighbours": {"Pu": "8 O (2 at 2.11 and 6 at 2.33 Å) [PuO₈ cube]", "Cm": "8 O (4 at 2.35, 1 at 2.40 and 3 at 2.42 Å) [CmO₈ cube]", "O1": "1 Pu at 2.11 Å and 3 Cm at 2.42 Å", "O2": "3 Pu at 2.33 Å and 1 Cm at 2.40 Å", "O3": "4 Cm at 2.35 Å"}, "shortest_distances_of_other_pairs_Å": {"Pu–Cm": 3.78, "Cm–Cm": 3.8, "Pu–Pu": 3.87}, "lowest_mixture_of_other_formulas": [{"formula": "PuCm4O10", "space_group": "C2/m", "share_of_atoms": 0.714, "formation_energy_eV_per_atom": -3.24, "structure_is_by_analogy": true}, {"formula": "Pu2CmO6", "space_group": "P-3m1", "share_of_atoms": 0.286, "formation_energy_eV_per_atom": -3.458, "structure_is_by_analogy": true}], "energy_above_that_mixture_meV_per_atom": -16}, "notes_on_the_results": {"notes": ["Through its 8 O, Pu shares edges with 6 Pu and 6 Cm. Through its 8 O, Cm shares edges with 3 Pu and 9 Cm.", "The formation energy is relative to Pu's fitted energy, antiferromagnetic distorted double hcp Cm and O₂'s fitted energy.", "Another structure of this formula, one built by analogy in space group Immm, lies 4 meV per atom above the crystal, which counts as a tie, and has nearly the same volume.", "The relaxed crystal is itself among the listed phases, one built by analogy with a form of Ce₂ThO₆.", "Plutonium and curium have no stable isotopes, so this crystal is radioactive.", "The magnetic order is undecided, since the lowest states are too close to rank with confidence.", "Occupations of the f shells' natural orbitals, out of 1 for each spin, with U = 1 eV on Pu: Pu, majority 0.99 × 3, 0.49, 0.22 × 3 and minority 0.21, 0.12, 0.10 × 2, 0.05 × 2, 0.04. These 5f orbitals are found without spin–orbit coupling, which would mix them, so the real states are combinations of them.", "The electrons with a U may settle in several states, and this is the lowest that a search found in this cell.", "It has no gap, as the valence and conduction bands overlap, by at least 0.54 eV.", "With spin–orbit coupling it has no gap, as the valence and conduction bands, of both spins together, overlap by at least 0.37 eV. Without it there is none, as they overlap by at least 0.54 eV. The two overlaps come from different k-points, so a change in them needn't all be the coupling's.", "The crystal comes out as a metal with its U, which suits insulators: a U favours moments, and an order of charges or orbitals that would open a gap can be missed."]}, "run_times": {"relaxation_and_ground_state": ["r²SCAN+U single point, 10 runs (spin-polarised): from 10 s (9 atoms, 50 k-points, light settings) to 87 s (18 atoms, 128 k-points, light settings) on 4 vCPUs, summing to 6.5 min.", "r²SCAN+U single point, 8 runs (spin-polarised): from 17 s (18 atoms, 128 k-points, light settings) to 76 s (18 atoms, 768 k-points) on 16 vCPUs, summing to 4.6 min.", "r²SCAN+U single point (36 atoms, 384 k-points, spin-polarised): 4.2 min on 32 vCPUs (Intel Xeon).", "r²SCAN+U search for the lowest filling of the orbitals, 2 runs (9 atoms, 36 k-points, spin-polarised, light settings): 13 to 35 s each on 4 vCPUs.", "r²SCAN+U relaxation, 4 runs (spin-polarised): from 76 s (18 atoms, 200 k-points, 7 steps) to 7.7 min (36 atoms, 90 k-points, 6 steps) on 16 vCPUs, summing to 13 min.", "r²SCAN+U single point with band energies, 6 runs (9 atoms, 1,536 k-points, spin-polarised): from 25 s (bands at 18 k-points) to 82 s (bands at 321 k-points) on 16 vCPUs, summing to 4.7 min.", "r²SCAN+U single point with density of states (9 atoms, 243 k-points, 1,944-point k-mesh for the density of states, spin-polarised): 25 s on 16 vCPUs (Intel Xeon).", "r²SCAN+U+SOC single point with density of states (9 atoms, 243 k-points, 1,944-point k-mesh for the density of states): 78 s on 16 vCPUs (AMD EPYC).", "r²SCAN+U+SOC single point with band energies (9 atoms, 243 k-points, bands at 17 k-points): 83 s on 16 vCPUs (Intel Xeon).", "Together these used 9.4 vCPU-hours."]}}